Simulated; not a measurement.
{"material": "amorphous Al₀.₇Ti₀.₃O₁.₆₅ on GaN", "family": "amorphous insulators on GaN and silicon carbide", "design": {"channel": "GaN", "host": "Al", "guest": "Ti", "share": 0.3, "nitrogen": 0}, "what": "one periodic stack of amorphous Al₀.₇Ti₀.₃O₁.₆₅ and GaN(0001), with two interfaces", "formula": "Al32Ga120Ti14H18N120O85", "method": "Quenched from the melt with the learned potential PET-MAD, and partly relaxed in r²SCAN with the channel's inner planes held. The barriers use this stack's line-up, HSE06 edges for the channel, and dielectric-dependent PBE0 edges for the vibrating glass. The channel is two mirrored halves, whose backs are capped with hydrogen and face each other across a gap.", "check_against_measurements": {"summary": "Barriers for holes were compared with 18 photoemission values from three groups, mostly of simple oxides on GaN. A change of insulator within one group's values was 0.63 eV off, against 1.03 eV for predicting no change, but among the metal oxides alone it was hardly better than predicting no change. Barriers for electrons failed the same check (1.6 eV off, no better than no change), and oxynitrides, the interface's own dipole and the other properties are unchecked.", "properties": {"barrier for holes": {"bar": "missed, with an error in a change of 0.63 eV, where 0.5 was allowed and predicting no change gives 1.03", "least_change_taken_as_resolved": "0.65 eV"}}, "failed": {"barrier for electrons": "an error in a change of 1.63 eV, against a bar of 0.50 and 1.60 for predicting no change"}}, "known_limit": "Against 12 measured cases on GaN and SiC, ten of this method's conduction edges were within about 0.8 eV, as often high as low. MgO's was about 3 eV too low, and that of an oxide of Al and Ti 1.5 eV too high. So a change in the barrier for electrons between insulators was no better than predicting none.", "caveats": ["By our own rule, a cell is partly crystallised if its cations' strongest Bragg peak is over half a perfect crystal's. Glassy ones have 0.15 to 0.4 of it, and some lie between.", "The hybrid's gaps of these glasses can miss those of real films by about 2 eV either way. Silica's is 9.9 eV against a measured 8.9 (Afanas'ev and Stesmans, 2000), and MgO's barriers on GaN are 2.3 eV for holes and 0.1 for electrons, against a measured 1.2 and 2.8 (Supardan and colleagues, 2019)."], "why_null": "On GaN, this method put the conduction edge about 3 eV too low for MgO, and 1.5 eV too high for an oxide of Al and Ti, so it gives no barrier for electrons for insulators like those.", "against_photoemission": "This very pair wasn't compared. In the check's Al₀.₆₄Ti₀.₃₆O₁.₆₈ on GaN, the insulator's conduction edge over the channel's valence edge is 1.55 eV above one group's measured value, and the barrier for holes is 0.66 eV above one group's measured value. This design may miss by another amount.", "quench_ps": 13.8, "partly_crystallised": false, "strongest_bragg_peak_of_the_cations": 0.323, "barriers_ev": {"electrons": null, "holes": 0.989}, "r2scan_gap_at_one_k_point_ev": 2.168, "largest_force_left_ev_angstrom": 0.095, "structure_from_learned_potential": {"lattice_angstrom": [[9.567, 5.524, 0.0], [-9.567, 5.524, 0.0], [0.0, 0.0, 45.821]], "sites_fractional": [["Ga", 0.0071, 0.5038, 0.6103], ["Ga", 0.1675, 0.8294, 0.6121], ["Ga", 0.0082, 0.0039, 0.6131], ["Ga", 0.1646, 0.3315, 0.6126], ["Ga", 0.3381, 0.671, 0.6087], ["Ga", 0.3373, 0.173, 0.6106], ["Ga", 0.5023, 0.5047, 0.6119], ["Ga", 0.6649, 0.8384, 0.6115], ["Ga", 0.4987, 0.0029, 0.6113], ["Ga", 0.6721, 0.3424, 0.6134], ["Ga", 0.836, 0.6724, 0.6117], ["Ga", 0.8361, 0.1709, 0.617], ["N", 0.1705, 0.6701, 0.5959], ["N", 0.3309, 0.0009, 0.5983], ["N", 0.1694, 0.1693, 0.5975], ["N", 0.3324, 0.4982, 0.5984], ["N", 0.5046, 0.8417, 0.5962], ["N", 0.5053, 0.3399, 0.5979], ["N", 0.6688, 0.6716, 0.598], ["N", 0.8385, 0.0051, 0.6009], ["N", 0.6703, 0.1718, 0.6004], ["N", 0.8395, 0.507, 0.5986], ["N", 0.0038, 0.8361, 0.5982], ["N", 0.9979, 0.3305, 0.5982], ["Ga", 0.1667, 0.6673, 0.5545], ["Ga", 0.3326, 0.9995, 0.5556], ["Ga", 0.1667, 0.1669, 0.5554], ["Ga", 0.3327, 0.4987, 0.5556], ["Ga", 0.501, 0.8348, 0.5546], ["Ga", 0.5012, 0.3345, 0.5556], ["Ga", 0.667, 0.6673, 0.5556], ["Ga", 0.8347, 0.0018, 0.5569], ["Ga", 0.6684, 0.1679, 0.5568], ["Ga", 0.8341, 0.501, 0.5558], ["Ga", 0.0007, 0.8339, 0.5558], ["Ga", 0.9993, 0.3319, 0.556], ["N", 0.0, 0.5, 0.5417], ["N", 0.1667, 0.8333, 0.5417], ["N", 0.0, 0.0, 0.5417], ["N", 0.1667, 0.3333, 0.5417], ["N", 0.3333, 0.6667, 0.5417], ["N", 0.3333, 0.1667, 0.5417], ["N", 0.5, 0.5, 0.5417], ["N", 0.6667, 0.8333, 0.5417], ["N", 0.5, 0.0, 0.5417], ["N", 0.6667, 0.3333, 0.5417], ["N", 0.8333, 0.6667, 0.5417], ["N", 0.8333, 0.1667, 0.5417], ["Ga", 0.0, 0.5, 0.499], ["Ga", 0.1667, 0.8333, 0.499], ["Ga", 0.0, 0.0, 0.499], ["Ga", 0.1667, 0.3333, 0.499], ["Ga", 0.3333, 0.6667, 0.499], ["Ga", 0.3333, 0.1667, 0.499], ["Ga", 0.5, 0.5, 0.499], ["Ga", 0.6667, 0.8333, 0.499], ["Ga", 0.5, 0.0, 0.499], ["Ga", 0.6667, 0.3333, 0.499], ["Ga", 0.8333, 0.6667, 0.499], ["Ga", 0.8333, 0.1667, 0.499], ["N", 0.1667, 0.6667, 0.485], ["N", 0.3333, 1.0, 0.485], ["N", 0.1667, 0.1667, 0.485], ["N", 0.3333, 0.5, 0.485], ["N", 0.5, 0.8333, 0.485], ["N", 0.5, 0.3333, 0.485], ["N", 0.6667, 0.6667, 0.485], ["N", 0.8333, 1.0, 0.485], ["N", 0.6667, 0.1667, 0.485], ["N", 0.8333, 0.5, 0.485], ["N", 0.0, 0.8333, 0.485], ["N", 1.0, 0.3333, 0.485], ["Ga", 0.1667, 0.6667, 0.4423], ["Ga", 0.3333, 1.0, 0.4423], ["Ga", 0.1667, 0.1667, 0.4423], ["Ga", 0.3333, 0.5, 0.4423], ["Ga", 0.5, 0.8333, 0.4423], ["Ga", 0.5, 0.3333, 0.4423], ["Ga", 0.6667, 0.6667, 0.4423], ["Ga", 0.8333, 1.0, 0.4423], ["Ga", 0.6667, 0.1667, 0.4423], ["Ga", 0.8333, 0.5, 0.4423], ["Ga", 0.0, 0.8333, 0.4423], ["Ga", 1.0, 0.3333, 0.4423], ["N", 0.0, 0.5, 0.4283], ["N", 0.1667, 0.8333, 0.4283], ["N", 0.0, 0.0, 0.4283], ["N", 0.1667, 0.3333, 0.4283], ["N", 0.3333, 0.6667, 0.4283], ["N", 0.3333, 0.1667, 0.4283], ["N", 0.5, 0.5, 0.4283], ["N", 0.6667, 0.8333, 0.4283], ["N", 0.5, 0.0, 0.4283], ["N", 0.6667, 0.3333, 0.4283], ["N", 0.8333, 0.6667, 0.4283], ["N", 0.8333, 0.1667, 0.4283], ["Ga", 0.0, 0.5, 0.3856], ["Ga", 0.1667, 0.8333, 0.3856], ["Ga", 0.0, 0.0, 0.3856], ["Ga", 0.1667, 0.3333, 0.3856], ["Ga", 0.3333, 0.6667, 0.3856], ["Ga", 0.3333, 0.1667, 0.3856], ["Ga", 0.5, 0.5, 0.3856], ["Ga", 0.6667, 0.8333, 0.3856], ["Ga", 0.5, 0.0, 0.3856], ["Ga", 0.6667, 0.3333, 0.3856], ["Ga", 0.8333, 0.6667, 0.3856], ["Ga", 0.8333, 0.1667, 0.3856], ["N", 0.1667, 0.6667, 0.3716], ["N", 0.3333, 1.0, 0.3716], ["N", 0.1667, 0.1667, 0.3716], ["N", 0.3333, 0.5, 0.3716], ["N", 0.5, 0.8333, 0.3716], ["N", 0.5, 0.3333, 0.3716], ["N", 0.6667, 0.6667, 0.3716], ["N", 0.8333, 1.0, 0.3716], ["N", 0.6667, 0.1667, 0.3716], ["N", 0.8333, 0.5, 0.3716], ["N", 0.0, 0.8333, 0.3716], ["N", 1.0, 0.3333, 0.3716], ["H", 0.3333, 1.0, 0.3494], ["H", 0.1667, 0.1667, 0.3494], ["H", 0.3333, 0.5, 0.3494], ["H", 0.5, 0.8333, 0.3494], ["H", 0.6667, 0.6667, 0.3494], ["H", 0.6667, 0.1667, 0.3494], ["H", 0.8333, 0.5, 0.3494], ["H", 0.0, 0.8333, 0.3494], ["H", 1.0, 0.3333, 0.3494], ["Ga", 0.9943, 0.4904, 0.9987], ["Ga", 0.1606, 0.8272, 0.0002], ["Ga", 0.9992, 0.993, 0.0008], ["Ga", 0.1638, 0.3315, 0.0004], ["Ga", 0.3352, 0.6577, 0.0], ["Ga", 0.3365, 0.1643, 0.0039], ["Ga", 0.4988, 0.4921, 0.0001], ["Ga", 0.6667, 0.8318, 0.0007], ["Ga", 0.4951, 0.9912, 0.0013], ["Ga", 0.6639, 0.3305, 0.9989], ["Ga", 0.834, 0.6619, 0.001], ["Ga", 0.8374, 0.1615, 0.9993], ["N", 0.1648, 0.6595, 0.0113], ["N", 0.3287, 0.9905, 0.0154], ["N", 0.1658, 0.1638, 0.0132], ["N", 0.3332, 0.4932, 0.015], ["N", 0.4986, 0.8271, 0.0148], ["N", 0.5031, 0.3317, 0.0158], ["N", 0.6655, 0.663, 0.0126], ["N", 0.8329, 0.9955, 0.0149], ["N", 0.6662, 0.1617, 0.0115], ["N", 0.8317, 0.4938, 0.0141], ["N", 0.9987, 0.8277, 0.0155], ["N", 0.9974, 0.3291, 0.0147], ["Ga", 0.1663, 0.6654, 0.0557], ["Ga", 0.3326, 0.998, 0.0574], ["Ga", 0.1661, 0.1666, 0.0566], ["Ga", 0.3335, 0.4991, 0.0569], ["Ga", 0.4999, 0.8323, 0.057], ["Ga", 0.5015, 0.3342, 0.0575], ["Ga", 0.6665, 0.6662, 0.0562], ["Ga", 0.8333, 0.9998, 0.0569], ["Ga", 0.6672, 0.1667, 0.0557], ["Ga", 0.8333, 0.4989, 0.0565], ["Ga", 0.0001, 0.8328, 0.0573], ["Ga", 0.9996, 0.333, 0.0567], ["N", 0.0, 0.5, 0.0706], ["N", 0.1667, 0.8333, 0.0706], ["N", 0.0, 0.0, 0.0706], ["N", 0.1667, 0.3333, 0.0706], ["N", 0.3333, 0.6667, 0.0706], ["N", 0.3333, 0.1667, 0.0706], ["N", 0.5, 0.5, 0.0706], ["N", 0.6667, 0.8333, 0.0706], ["N", 0.5, 0.0, 0.0706], ["N", 0.6667, 0.3333, 0.0706], ["N", 0.8333, 0.6667, 0.0706], ["N", 0.8333, 0.1667, 0.0706], ["Ga", 0.0, 0.5, 0.1134], ["Ga", 0.1667, 0.8333, 0.1134], ["Ga", 0.0, 0.0, 0.1134], ["Ga", 0.1667, 0.3333, 0.1134], ["Ga", 0.3333, 0.6667, 0.1134], ["Ga", 0.3333, 0.1667, 0.1134], ["Ga", 0.5, 0.5, 0.1134], ["Ga", 0.6667, 0.8333, 0.1134], ["Ga", 0.5, 0.0, 0.1134], ["Ga", 0.6667, 0.3333, 0.1134], ["Ga", 0.8333, 0.6667, 0.1134], ["Ga", 0.8333, 0.1667, 0.1134], ["N", 0.1667, 0.6667, 0.1273], ["N", 0.3333, 1.0, 0.1273], ["N", 0.1667, 0.1667, 0.1273], ["N", 0.3333, 0.5, 0.1273], ["N", 0.5, 0.8333, 0.1273], ["N", 0.5, 0.3333, 0.1273], ["N", 0.6667, 0.6667, 0.1273], ["N", 0.8333, 1.0, 0.1273], ["N", 0.6667, 0.1667, 0.1273], ["N", 0.8333, 0.5, 0.1273], ["N", 0.0, 0.8333, 0.1273], ["N", 1.0, 0.3333, 0.1273], ["Ga", 0.1667, 0.6667, 0.17], ["Ga", 0.3333, 1.0, 0.17], ["Ga", 0.1667, 0.1667, 0.17], ["Ga", 0.3333, 0.5, 0.17], ["Ga", 0.5, 0.8333, 0.17], ["Ga", 0.5, 0.3333, 0.17], ["Ga", 0.6667, 0.6667, 0.17], ["Ga", 0.8333, 1.0, 0.17], ["Ga", 0.6667, 0.1667, 0.17], ["Ga", 0.8333, 0.5, 0.17], ["Ga", 0.0, 0.8333, 0.17], ["Ga", 1.0, 0.3333, 0.17], ["N", 0.0, 0.5, 0.184], ["N", 0.1667, 0.8333, 0.184], ["N", 0.0, 0.0, 0.184], ["N", 0.1667, 0.3333, 0.184], ["N", 0.3333, 0.6667, 0.184], ["N", 0.3333, 0.1667, 0.184], ["N", 0.5, 0.5, 0.184], ["N", 0.6667, 0.8333, 0.184], ["N", 0.5, 0.0, 0.184], ["N", 0.6667, 0.3333, 0.184], ["N", 0.8333, 0.6667, 0.184], ["N", 0.8333, 0.1667, 0.184], ["Ga", 0.0, 0.5, 0.2267], ["Ga", 0.1667, 0.8333, 0.2267], ["Ga", 0.0, 0.0, 0.2267], ["Ga", 0.1667, 0.3333, 0.2267], ["Ga", 0.3333, 0.6667, 0.2267], ["Ga", 0.3333, 0.1667, 0.2267], ["Ga", 0.5, 0.5, 0.2267], ["Ga", 0.6667, 0.8333, 0.2267], ["Ga", 0.5, 0.0, 0.2267], ["Ga", 0.6667, 0.3333, 0.2267], ["Ga", 0.8333, 0.6667, 0.2267], ["Ga", 0.8333, 0.1667, 0.2267], ["N", 0.1667, 0.6667, 0.2407], ["N", 0.3333, 1.0, 0.2407], ["N", 0.1667, 0.1667, 0.2407], ["N", 0.3333, 0.5, 0.2407], ["N", 0.5, 0.8333, 0.2407], ["N", 0.5, 0.3333, 0.2407], ["N", 0.6667, 0.6667, 0.2407], ["N", 0.8333, 1.0, 0.2407], ["N", 0.6667, 0.1667, 0.2407], ["N", 0.8333, 0.5, 0.2407], ["N", 0.0, 0.8333, 0.2407], ["N", 1.0, 0.3333, 0.2407], ["H", 0.3333, 1.0, 0.263], ["H", 0.1667, 0.1667, 0.263], ["H", 0.3333, 0.5, 0.263], ["H", 0.5, 0.8333, 0.263], ["H", 0.6667, 0.6667, 0.263], ["H", 0.6667, 0.1667, 0.263], ["H", 0.8333, 0.5, 0.263], ["H", 0.0, 0.8333, 0.263], ["H", 1.0, 0.3333, 0.263], ["O", 0.3484, 0.778, 0.6952], ["O", 0.8386, 0.8997, 0.8591], ["O", 0.7788, 0.2085, 0.7388], ["Ti", 0.9015, 0.4226, 0.7347], ["O", 0.8229, 0.0445, 0.9083], ["Ti", 0.817, 0.4333, 0.9329], ["O", 0.0369, 0.9387, 0.7583], ["O", 0.2435, 0.6174, 0.8005], ["Ti", 0.7892, 0.1277, 0.7039], ["O", 0.4755, 0.8156, 0.9083], ["Al", 0.7861, 0.1594, 0.8871], ["O", 0.1581, 0.8568, 0.959], ["O", 0.6254, 0.1289, 0.8767], ["O", 0.0913, 0.8408, 0.8966], ["O", 0.0764, 0.3868, 0.8283], ["O", 0.8855, 0.1536, 0.9604], ["O", 0.2646, 0.0214, 0.69], ["Ti", 0.8599, 0.0065, 0.8242], ["O", 0.2443, 0.448, 0.742], ["Al", 0.6799, 0.7045, 0.6666], ["Ti", 0.1908, 0.9909, 0.7263], ["Ti", 0.1341, 0.0921, 0.7819], ["Al", 0.2199, 0.015, 0.8891], ["Al", 0.8156, 0.58, 0.7608], ["O", 0.5251, 0.7342, 0.7778], ["O", 0.3879, 0.152, 0.9666], ["O", 0.7921, 0.338, 0.8187], ["O", 0.0123, 0.264, 0.7079], ["Al", 0.1715, 0.2691, 0.7287], ["Al", 0.5302, 0.2093, 0.8726], ["O", 0.8577, 0.1964, 0.658], ["Ti", 0.4396, 0.669, 0.8854], ["O", 0.9929, 0.3797, 0.7654], ["O", 0.9771, 0.5964, 0.7519], ["O", 0.0897, 0.0876, 0.7099], ["Ti", 0.4631, 0.2906, 0.9351], ["O", 0.9115, 0.5992, 0.9121], ["O", 0.4475, 0.9361, 0.9614], ["O", 0.0573, 0.9998, 0.6524], ["O", 0.108, 0.0899, 0.8882], ["O", 0.3435, 0.1003, 0.8619], ["Al", 0.0153, 0.8334, 0.6677], ["O", 0.5555, 0.205, 0.6961], ["O", 0.1635, 0.373, 0.9612], ["O", 0.552, 0.581, 0.825], ["O", 0.3377, 0.5267, 0.9081], ["O", 0.4412, 0.9343, 0.7943], ["Al", 0.3107, 0.6212, 0.7178], ["Al", 0.4948, 0.8169, 0.9455], ["O", 0.6346, 0.826, 0.6516], ["O", 0.5222, 0.5452, 0.6516], ["O", 0.6618, 0.3556, 0.9585], ["O", 0.3124, 0.9864, 0.7498], ["O", 0.3463, 0.3443, 0.8041], ["Al", 0.3683, 0.4657, 0.8328], ["O", 0.0661, 0.1945, 0.7633], ["O", 0.4683, 0.4493, 0.9607], ["O", 0.141, 0.289, 0.6526], ["Al", 0.901, 0.1844, 0.7613], ["O", 0.6838, 0.3842, 0.652], ["O", 0.28, 0.686, 0.7502], ["Ti", 0.895, 0.893, 0.7271], ["Al", 0.2021, 0.2827, 0.8917], ["O", 0.28, 0.085, 0.804], ["Al", 0.424, 0.1006, 0.6717], ["O", 0.3356, 0.5926, 0.8502], ["O", 0.7268, 0.5329, 0.7942], ["O", 0.8455, 0.6545, 0.8579], ["O", 0.9575, 0.4414, 0.9587], ["Al", 0.4941, 0.8549, 0.6705], ["O", 0.8617, 0.1452, 0.8526], ["O", 0.738, 0.7731, 0.7022], ["O", 0.3831, 0.6487, 0.9611], ["Al", 0.2034, 0.6701, 0.6686], ["Ti", 0.7256, 0.7072, 0.8492], ["Al", 0.9245, 0.9831, 0.8905], ["Al", 0.349, 0.2166, 0.8334], ["O", 0.7696, 0.7129, 0.7515], ["O", 0.7636, 0.8166, 0.8101], ["O", 0.1557, 0.5315, 0.6954], ["O", 0.0693, 0.3036, 0.9059], ["O", 0.867, 0.85, 0.9174], ["O", 0.3529, 0.7075, 0.647], ["Ti", 0.6883, 0.3785, 0.6913], ["Al", 0.8352, 0.9799, 0.9439], ["O", 0.7387, 0.4337, 0.7355], ["O", 0.839, 0.0211, 0.7333], ["O", 0.9672, 0.9534, 0.962], ["O", 0.1302, 0.7795, 0.6528], ["O", 0.0096, 0.8314, 0.7062], ["Ti", 0.974, 0.7902, 0.9361], ["Al", 0.3288, 0.9888, 0.949], ["O", 0.6093, 0.4995, 0.6985], ["O", 0.5384, 0.3054, 0.8394], ["O", 0.5753, 0.3272, 0.904], ["O", 0.4744, 0.9949, 0.6516], ["Al", 0.3837, 0.7695, 0.7815], ["O", 0.2951, 0.3124, 0.696], ["Al", 0.9941, 0.6758, 0.8774], ["O", 0.3514, 0.1899, 0.6506], ["Al", 0.4053, 0.0598, 0.7827], ["O", 0.463, 0.6101, 0.7063], ["O", 0.0362, 0.065, 0.8164], ["O", 0.528, 0.5073, 0.7571], ["Al", 0.9978, 0.3124, 0.939], ["O", 0.3481, 0.0711, 0.9164], ["O", 0.8398, 0.3031, 0.9139], ["Al", 0.9002, 0.2743, 0.8238], ["Al", 0.1684, 0.5627, 0.836], ["Ti", 0.626, 0.6603, 0.7885], ["O", 0.3143, 0.3017, 0.9219], ["O", 0.8646, 0.6563, 0.9616], ["Al", 0.1714, 0.5155, 0.7678], ["O", 0.6656, 0.8692, 0.96], ["O", 0.283, 0.2055, 0.7501], ["O", 0.6026, 0.6723, 0.8789], ["O", 0.8407, 0.1267, 0.7973], ["Al", 0.3312, 0.4684, 0.9439], ["Al", 0.1895, 0.1558, 0.6735], ["Al", 0.6142, 0.6213, 0.726], ["O", 0.0637, 0.5108, 0.6479], ["O", 0.3005, 0.3238, 0.858], ["Al", 0.6576, 0.3606, 0.8094], ["O", 0.5258, 0.2507, 0.7815], ["Al", 0.4283, 0.3354, 0.7703], ["Al", 0.441, 0.4631, 0.6851], ["O", 0.84, 0.7207, 0.652], ["Ti", 0.03, 0.3548, 0.6734], ["O", 0.8648, 0.382, 0.6943], ["O", 0.1018, 0.6391, 0.858], ["O", 0.6337, 0.9835, 0.6943]]}, "structure_after_r2scan": {"lattice_angstrom": [[9.567, 5.524, 0.0], [-9.567, 5.524, 0.0], [0.0, 0.0, 45.821]], "sites_fractional": [["Ga", 0.0061, 0.5051, 0.6102], ["Ga", 0.1664, 0.8305, 0.6121], ["Ga", 0.0074, 0.0052, 0.6131], ["Ga", 0.163, 0.3323, 0.6127], ["Ga", 0.3373, 0.6723, 0.6087], ["Ga", 0.3362, 0.1743, 0.6106], ["Ga", 0.5013, 0.5058, 0.6122], ["Ga", 0.664, 0.8395, 0.6117], ["Ga", 0.4975, 0.0041, 0.6114], ["Ga", 0.671, 0.3438, 0.6132], ["Ga", 0.8349, 0.6735, 0.612], ["Ga", 0.8348, 0.1726, 0.6174], ["N", 0.1697, 0.6714, 0.5959], ["N", 0.33, 0.0022, 0.5984], ["N", 0.1684, 0.1706, 0.5976], ["N", 0.3315, 0.4994, 0.5986], ["N", 0.5042, 0.8432, 0.5963], ["N", 0.5043, 0.3412, 0.5979], ["N", 0.668, 0.6726, 0.5982], ["N", 0.8378, 0.0067, 0.6011], ["N", 0.6695, 0.173, 0.6005], ["N", 0.8386, 0.5084, 0.5986], ["N", 0.0027, 0.8372, 0.5982], ["N", 0.9968, 0.3317, 0.5984], ["Ga", 0.1667, 0.6676, 0.5545], ["Ga", 0.3325, 0.9996, 0.5557], ["Ga", 0.1666, 0.1671, 0.5555], ["Ga", 0.3326, 0.4988, 0.5558], ["Ga", 0.5011, 0.8351, 0.5547], ["Ga", 0.501, 0.3347, 0.5556], ["Ga", 0.6669, 0.6674, 0.5557], ["Ga", 0.8345, 0.0021, 0.5571], ["Ga", 0.6683, 0.1679, 0.5569], ["Ga", 0.834, 0.5013, 0.5559], ["Ga", 0.0006, 0.8339, 0.5558], ["Ga", 0.999, 0.332, 0.5561], ["N", 0.0, 0.5, 0.5417], ["N", 0.1667, 0.8333, 0.5417], ["N", 0.0, 0.0, 0.5417], ["N", 0.1667, 0.3333, 0.5417], ["N", 0.3333, 0.6667, 0.5417], ["N", 0.3333, 0.1667, 0.5417], ["N", 0.5, 0.5, 0.5417], ["N", 0.6667, 0.8333, 0.5417], ["N", 0.5, 0.0, 0.5417], ["N", 0.6667, 0.3333, 0.5417], ["N", 0.8333, 0.6667, 0.5417], ["N", 0.8333, 0.1667, 0.5417], ["Ga", 0.0, 0.5, 0.499], ["Ga", 0.1667, 0.8333, 0.499], ["Ga", 0.0, 0.0, 0.499], ["Ga", 0.1667, 0.3333, 0.499], ["Ga", 0.3333, 0.6667, 0.499], ["Ga", 0.3333, 0.1667, 0.499], ["Ga", 0.5, 0.5, 0.499], ["Ga", 0.6667, 0.8333, 0.499], ["Ga", 0.5, 0.0, 0.499], ["Ga", 0.6667, 0.3333, 0.499], ["Ga", 0.8333, 0.6667, 0.499], ["Ga", 0.8333, 0.1667, 0.499], ["N", 0.1667, 0.6667, 0.485], ["N", 0.3333, 1.0, 0.485], ["N", 0.1667, 0.1667, 0.485], ["N", 0.3333, 0.5, 0.485], ["N", 0.5, 0.8333, 0.485], ["N", 0.5, 0.3333, 0.485], ["N", 0.6667, 0.6667, 0.485], ["N", 0.8333, 1.0, 0.485], ["N", 0.6667, 0.1667, 0.485], ["N", 0.8333, 0.5, 0.485], ["N", 0.0, 0.8333, 0.485], ["N", 1.0, 0.3333, 0.485], ["Ga", 0.1667, 0.6667, 0.4423], ["Ga", 0.3333, 1.0, 0.4423], ["Ga", 0.1667, 0.1667, 0.4423], ["Ga", 0.3333, 0.5, 0.4423], ["Ga", 0.5, 0.8333, 0.4423], ["Ga", 0.5, 0.3333, 0.4423], ["Ga", 0.6667, 0.6667, 0.4423], ["Ga", 0.8333, 1.0, 0.4423], ["Ga", 0.6667, 0.1667, 0.4423], ["Ga", 0.8333, 0.5, 0.4423], ["Ga", 0.0, 0.8333, 0.4423], ["Ga", 1.0, 0.3333, 0.4423], ["N", 0.0, 0.5, 0.4283], ["N", 0.1667, 0.8333, 0.4283], ["N", 0.0, 0.0, 0.4283], ["N", 0.1667, 0.3333, 0.4283], ["N", 0.3333, 0.6667, 0.4283], ["N", 0.3333, 0.1667, 0.4283], ["N", 0.5, 0.5, 0.4283], ["N", 0.6667, 0.8333, 0.4283], ["N", 0.5, 0.0, 0.4283], ["N", 0.6667, 0.3333, 0.4283], ["N", 0.8333, 0.6667, 0.4283], ["N", 0.8333, 0.1667, 0.4283], ["Ga", 0.0, 0.5, 0.3856], ["Ga", 0.1667, 0.8333, 0.3856], ["Ga", 0.0, 0.0, 0.3856], ["Ga", 0.1667, 0.3333, 0.3856], ["Ga", 0.3333, 0.6667, 0.3856], ["Ga", 0.3333, 0.1667, 0.3856], ["Ga", 0.5, 0.5, 0.3856], ["Ga", 0.6667, 0.8333, 0.3856], ["Ga", 0.5, 0.0, 0.3856], ["Ga", 0.6667, 0.3333, 0.3856], ["Ga", 0.8333, 0.6667, 0.3856], ["Ga", 0.8333, 0.1667, 0.3856], ["N", 0.1667, 0.6667, 0.3716], ["N", 0.3333, 1.0, 0.3716], ["N", 0.1667, 0.1667, 0.3716], ["N", 0.3333, 0.5, 0.3716], ["N", 0.5, 0.8333, 0.3716], ["N", 0.5, 0.3333, 0.3716], ["N", 0.6667, 0.6667, 0.3716], ["N", 0.8333, 1.0, 0.3716], ["N", 0.6667, 0.1667, 0.3716], ["N", 0.8333, 0.5, 0.3716], ["N", 0.0, 0.8333, 0.3716], ["N", 1.0, 0.3333, 0.3716], ["H", 0.3333, 1.0, 0.3494], ["H", 0.1667, 0.1667, 0.3494], ["H", 0.3333, 0.5, 0.3494], ["H", 0.5, 0.8333, 0.3494], ["H", 0.6667, 0.6667, 0.3494], ["H", 0.6667, 0.1667, 0.3494], ["H", 0.8333, 0.5, 0.3494], ["H", 0.0, 0.8333, 0.3494], ["H", 1.0, 0.3333, 0.3494], ["Ga", 0.9942, 0.4914, 0.999], ["Ga", 0.1602, 0.8285, 0.9999], ["Ga", 0.9982, 0.9934, 0.0007], ["Ga", 0.1634, 0.3326, 0.0004], ["Ga", 0.3346, 0.6586, 0.9999], ["Ga", 0.3359, 0.1651, 0.0038], ["Ga", 0.4978, 0.4928, 0.9997], ["Ga", 0.6657, 0.8327, 0.0004], ["Ga", 0.4943, 0.992, 0.0011], ["Ga", 0.6632, 0.3316, 0.9985], ["Ga", 0.8336, 0.6627, 0.0006], ["Ga", 0.837, 0.1623, 0.9993], ["N", 0.1647, 0.6608, 0.0115], ["N", 0.3285, 0.9915, 0.0154], ["N", 0.1652, 0.1645, 0.0132], ["N", 0.333, 0.4944, 0.0149], ["N", 0.4981, 0.8282, 0.0147], ["N", 0.5027, 0.3326, 0.0156], ["N", 0.665, 0.6638, 0.0124], ["N", 0.8322, 0.996, 0.0148], ["N", 0.6656, 0.1625, 0.0114], ["N", 0.8312, 0.4945, 0.014], ["N", 0.9982, 0.8283, 0.0153], ["N", 0.997, 0.3298, 0.0148], ["Ga", 0.1663, 0.6657, 0.0557], ["Ga", 0.3325, 0.9981, 0.0573], ["Ga", 0.1659, 0.1667, 0.0565], ["Ga", 0.3335, 0.4992, 0.0568], ["Ga", 0.4998, 0.8325, 0.0569], ["Ga", 0.5015, 0.3344, 0.0573], ["Ga", 0.6664, 0.6663, 0.056], ["Ga", 0.8331, 0.9997, 0.0568], ["Ga", 0.667, 0.1668, 0.0556], ["Ga", 0.8331, 0.499, 0.0564], ["Ga", 1.0, 0.8328, 0.0571], ["Ga", 0.9995, 0.3331, 0.0568], ["N", 0.0, 0.5, 0.0706], ["N", 0.1667, 0.8333, 0.0706], ["N", 0.0, 0.0, 0.0706], ["N", 0.1667, 0.3333, 0.0706], ["N", 0.3333, 0.6667, 0.0706], ["N", 0.3333, 0.1667, 0.0706], ["N", 0.5, 0.5, 0.0706], ["N", 0.6667, 0.8333, 0.0706], ["N", 0.5, 0.0, 0.0706], ["N", 0.6667, 0.3333, 0.0706], ["N", 0.8333, 0.6667, 0.0706], ["N", 0.8333, 0.1667, 0.0706], ["Ga", 0.0, 0.5, 0.1134], ["Ga", 0.1667, 0.8333, 0.1134], ["Ga", 0.0, 0.0, 0.1134], ["Ga", 0.1667, 0.3333, 0.1134], ["Ga", 0.3333, 0.6667, 0.1134], ["Ga", 0.3333, 0.1667, 0.1134], ["Ga", 0.5, 0.5, 0.1134], ["Ga", 0.6667, 0.8333, 0.1134], ["Ga", 0.5, 0.0, 0.1134], ["Ga", 0.6667, 0.3333, 0.1134], ["Ga", 0.8333, 0.6667, 0.1134], ["Ga", 0.8333, 0.1667, 0.1134], ["N", 0.1667, 0.6667, 0.1273], ["N", 0.3333, 1.0, 0.1273], ["N", 0.1667, 0.1667, 0.1273], ["N", 0.3333, 0.5, 0.1273], ["N", 0.5, 0.8333, 0.1273], ["N", 0.5, 0.3333, 0.1273], ["N", 0.6667, 0.6667, 0.1273], ["N", 0.8333, 1.0, 0.1273], ["N", 0.6667, 0.1667, 0.1273], ["N", 0.8333, 0.5, 0.1273], ["N", 0.0, 0.8333, 0.1273], ["N", 1.0, 0.3333, 0.1273], ["Ga", 0.1667, 0.6667, 0.17], ["Ga", 0.3333, 1.0, 0.17], ["Ga", 0.1667, 0.1667, 0.17], ["Ga", 0.3333, 0.5, 0.17], ["Ga", 0.5, 0.8333, 0.17], ["Ga", 0.5, 0.3333, 0.17], ["Ga", 0.6667, 0.6667, 0.17], ["Ga", 0.8333, 1.0, 0.17], ["Ga", 0.6667, 0.1667, 0.17], ["Ga", 0.8333, 0.5, 0.17], ["Ga", 0.0, 0.8333, 0.17], ["Ga", 1.0, 0.3333, 0.17], ["N", 0.0, 0.5, 0.184], ["N", 0.1667, 0.8333, 0.184], ["N", 0.0, 0.0, 0.184], ["N", 0.1667, 0.3333, 0.184], ["N", 0.3333, 0.6667, 0.184], ["N", 0.3333, 0.1667, 0.184], ["N", 0.5, 0.5, 0.184], ["N", 0.6667, 0.8333, 0.184], ["N", 0.5, 0.0, 0.184], ["N", 0.6667, 0.3333, 0.184], ["N", 0.8333, 0.6667, 0.184], ["N", 0.8333, 0.1667, 0.184], ["Ga", 0.0, 0.5, 0.2267], ["Ga", 0.1667, 0.8333, 0.2267], ["Ga", 0.0, 0.0, 0.2267], ["Ga", 0.1667, 0.3333, 0.2267], ["Ga", 0.3333, 0.6667, 0.2267], ["Ga", 0.3333, 0.1667, 0.2267], ["Ga", 0.5, 0.5, 0.2267], ["Ga", 0.6667, 0.8333, 0.2267], ["Ga", 0.5, 0.0, 0.2267], ["Ga", 0.6667, 0.3333, 0.2267], ["Ga", 0.8333, 0.6667, 0.2267], ["Ga", 0.8333, 0.1667, 0.2267], ["N", 0.1667, 0.6667, 0.2407], ["N", 0.3333, 1.0, 0.2407], ["N", 0.1667, 0.1667, 0.2407], ["N", 0.3333, 0.5, 0.2407], ["N", 0.5, 0.8333, 0.2407], ["N", 0.5, 0.3333, 0.2407], ["N", 0.6667, 0.6667, 0.2407], ["N", 0.8333, 1.0, 0.2407], ["N", 0.6667, 0.1667, 0.2407], ["N", 0.8333, 0.5, 0.2407], ["N", 0.0, 0.8333, 0.2407], ["N", 1.0, 0.3333, 0.2407], ["H", 0.3333, 1.0, 0.263], ["H", 0.1667, 0.1667, 0.263], ["H", 0.3333, 0.5, 0.263], ["H", 0.5, 0.8333, 0.263], ["H", 0.6667, 0.6667, 0.263], ["H", 0.6667, 0.1667, 0.263], ["H", 0.8333, 0.5, 0.263], ["H", 0.0, 0.8333, 0.263], ["H", 1.0, 0.3333, 0.263], ["O", 0.3442, 0.7809, 0.6952], ["O", 0.8319, 0.9021, 0.8591], ["O", 0.7743, 0.2109, 0.7377], ["Ti", 0.8928, 0.4258, 0.735], ["O", 0.8186, 0.0484, 0.9083], ["Ti", 0.8189, 0.4394, 0.9339], ["O", 0.036, 0.944, 0.7584], ["O", 0.2319, 0.624, 0.8004], ["Ti", 0.7852, 0.1234, 0.7039], ["O", 0.4721, 0.8192, 0.908], ["Al", 0.7809, 0.163, 0.8872], ["O", 0.1555, 0.8577, 0.9589], ["O", 0.6201, 0.1324, 0.8771], ["O", 0.0862, 0.8436, 0.8968], ["O", 0.0718, 0.389, 0.8285], ["O", 0.8838, 0.1553, 0.9605], ["O", 0.2628, 0.0306, 0.6902], ["Ti", 0.8525, 0.0078, 0.824], ["O", 0.2374, 0.454, 0.7423], ["Al", 0.6786, 0.7079, 0.6669], ["Ti", 0.1922, 0.0011, 0.7268], ["Ti", 0.1289, 0.0979, 0.7824], ["Al", 0.215, 0.0178, 0.8889], ["Al", 0.8155, 0.5868, 0.7618], ["O", 0.516, 0.7364, 0.7791], ["O", 0.3817, 0.1522, 0.9662], ["O", 0.7866, 0.34, 0.8192], ["O", 0.0081, 0.271, 0.7084], ["Al", 0.1669, 0.2755, 0.7286], ["Al", 0.5239, 0.211, 0.8721], ["O", 0.8516, 0.199, 0.6588], ["Ti", 0.4347, 0.6727, 0.8849], ["O", 0.9851, 0.382, 0.7657], ["O", 0.9757, 0.6004, 0.7527], ["O", 0.0844, 0.092, 0.7099], ["Ti", 0.4581, 0.2923, 0.9346], ["O", 0.9096, 0.6034, 0.9121], ["O", 0.4454, 0.9381, 0.9612], ["O", 0.0556, 0.0033, 0.6525], ["O", 0.1026, 0.0921, 0.8882], ["O", 0.3373, 0.1026, 0.8615], ["Al", 0.0144, 0.8373, 0.6678], ["O", 0.5549, 0.2117, 0.6961], ["O", 0.1615, 0.3746, 0.9613], ["O", 0.5456, 0.5828, 0.8249], ["O", 0.3359, 0.5308, 0.9079], ["O", 0.4356, 0.9393, 0.7948], ["Al", 0.3091, 0.6261, 0.7181], ["Al", 0.4919, 0.8182, 0.9452], ["O", 0.6321, 0.8285, 0.6518], ["O", 0.5196, 0.5488, 0.6519], ["O", 0.6597, 0.3558, 0.9582], ["O", 0.3157, 0.9959, 0.7493], ["O", 0.3402, 0.3464, 0.804], ["Al", 0.3619, 0.4679, 0.8326], ["O", 0.061, 0.1979, 0.7632], ["O", 0.4657, 0.4516, 0.9604], ["O", 0.1352, 0.2914, 0.6527], ["Al", 0.8962, 0.1888, 0.761], ["O", 0.6811, 0.3885, 0.6516], ["O", 0.277, 0.6932, 0.7501], ["Ti", 0.8969, 0.8984, 0.7268], ["Al", 0.1974, 0.2851, 0.8914], ["O", 0.276, 0.0891, 0.8037], ["Al", 0.4226, 0.106, 0.6719], ["O", 0.3297, 0.5951, 0.8498], ["O", 0.7247, 0.5382, 0.7948], ["O", 0.8412, 0.6585, 0.8579], ["O", 0.9589, 0.4447, 0.959], ["Al", 0.4899, 0.8571, 0.6705], ["O", 0.8558, 0.1477, 0.8527], ["O", 0.7377, 0.7782, 0.7024], ["O", 0.3803, 0.6507, 0.961], ["Al", 0.2012, 0.6731, 0.6685], ["Ti", 0.7197, 0.7092, 0.8491], ["Al", 0.919, 0.9869, 0.8901], ["Al", 0.3443, 0.2198, 0.8332], ["O", 0.7676, 0.7175, 0.7519], ["O", 0.7582, 0.8192, 0.8103], ["O", 0.1593, 0.5334, 0.6944], ["O", 0.0671, 0.3085, 0.906], ["O", 0.8632, 0.8543, 0.9174], ["O", 0.3506, 0.7121, 0.6468], ["Ti", 0.6866, 0.3854, 0.6906], ["Al", 0.8324, 0.9815, 0.9436], ["O", 0.7341, 0.4391, 0.7367], ["O", 0.836, 0.0247, 0.7332], ["O", 0.9646, 0.9544, 0.9619], ["O", 0.13, 0.7845, 0.6529], ["O", 0.0086, 0.836, 0.7062], ["Ti", 0.9711, 0.7934, 0.9359], ["Al", 0.3259, 0.99, 0.9485], ["O", 0.6071, 0.5046, 0.6986], ["O", 0.5336, 0.3083, 0.8392], ["O", 0.5638, 0.3285, 0.9031], ["O", 0.4731, 0.9997, 0.6518], ["Al", 0.3756, 0.7742, 0.7818], ["O", 0.2911, 0.3179, 0.6961], ["Al", 0.9888, 0.6787, 0.8774], ["O", 0.3499, 0.1948, 0.6506], ["Al", 0.4033, 0.0663, 0.7828], ["O", 0.4618, 0.6154, 0.7069], ["O", 0.0299, 0.0651, 0.8166], ["O", 0.5244, 0.5124, 0.7573], ["Al", 0.9958, 0.3148, 0.9392], ["O", 0.3431, 0.0722, 0.916], ["O", 0.836, 0.3073, 0.9143], ["Al", 0.8957, 0.2771, 0.8238], ["Al", 0.1617, 0.5652, 0.836], ["Ti", 0.6185, 0.6631, 0.7885], ["O", 0.308, 0.3034, 0.922], ["O", 0.8617, 0.6553, 0.9613], ["Al", 0.1622, 0.5233, 0.7674], ["O", 0.6629, 0.8706, 0.9599], ["O", 0.2785, 0.2101, 0.7498], ["O", 0.5973, 0.675, 0.879], ["O", 0.8364, 0.1299, 0.7972], ["Al", 0.3281, 0.4695, 0.9434], ["Al", 0.1878, 0.1594, 0.6738], ["Al", 0.614, 0.6266, 0.7262], ["O", 0.059, 0.5149, 0.6481], ["O", 0.2951, 0.3262, 0.8579], ["Al", 0.6544, 0.3655, 0.8095], ["O", 0.5226, 0.2568, 0.7816], ["Al", 0.4239, 0.3398, 0.7702], ["Al", 0.4381, 0.4682, 0.6855], ["O", 0.8386, 0.724, 0.6522], ["Ti", 0.0272, 0.3607, 0.6738], ["O", 0.8681, 0.4018, 0.6944], ["O", 0.0965, 0.6412, 0.8584], ["O", 0.627, 0.9823, 0.6947]]}, "definitions": "The barrier for holes is the channel's valence edge less the insulator's, and that for electrons is the insulator's conduction edge less the channel's. By our own rule, the glass's valence edge passes over one filled level for every 20 anions, which in oxides usually puts it 0.2 to 0.7 eV under the highest, and with nitrogen can put it further. Its conduction edge passes over up to as many empty levels that are spread over fewer than ten atoms.", "run_times": ["r²SCAN and HSE06 on the channel's crystal (4 atoms): 11 s on 16 vCPUs (Intel Xeon).", "melt, quench and vibrations of the glass with PET-MAD, 6 runs (114 atoms): 2,612 to 3,048 s each on 4 vCPUs (AMD EPYC).", "r²SCAN relaxation of the glass in the DFT code, 6 runs (114 atoms): 104 to 600 s each on 16 vCPUs (AMD EPYC, Intel Xeon).", "levels of the glass in the DFT code, once with HSE06 and twice with dielectric-dependent PBE0, 6 runs (114 atoms): 201 to 953 s each on 16 vCPUs (AMD EPYC).", "melt and quench of the insulator on the channel with PET-MAD, 10 runs (299 atoms): 693 to 1,829 s each on 16 vCPUs (AMD EPYC, Intel Xeon).", "r²SCAN relaxation of the stack in the DFT code, 10 runs (389 atoms): 298 to 948 s each on 16 vCPUs (AMD EPYC, Intel Xeon)."]}